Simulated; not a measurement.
{"formula": "Sc3CoAs2", "space_group": "Pnma", "property": "electric field gradients and quadrupole couplings", "method": {"name": "r²SCAN", "program": "dft", "known_error": "In our tests on 74 crystals, 83 quadrupole couplings of various elements lay typically 10% from the measured ones, and within 25% four times in five, though small ones can be far off."}, "notes": ["The gradients are for atoms at rest. Vzz is the tensor's principal value of largest size. A coupling is the size of eQVzz/h, for the isotope's tabulated quadrupole moment Q (Stone, IAEA, INDC(NDS)-0833, 2021). A site's number counts its element's sites in the structure's order.", "The remaining notes are on the crystal's structure and ground state.", "r²SCAN puts the magnetic metals Cr, Fe and Co too low in energy beside many of their compounds, so one that has been made can seem unstable, most of all where that element is among its competing phases."], "caution": "Some of these results are doubtful; see the notes after them.", "values": {"sites": {"Sc1": {"Vzz_1e21_V_per_m2": -2.03, "asymmetry": 0.29, "isotope": "45Sc", "quadrupole_coupling_size_MHz": 10.8, "highest_NQR_line_MHz": 2.29}, "Sc2": {"Vzz_1e21_V_per_m2": 4.13, "asymmetry": 0.05, "isotope": "45Sc", "quadrupole_coupling_size_MHz": 22.0, "highest_NQR_line_MHz": 4.7}, "Sc3": {"Vzz_1e21_V_per_m2": -0.72, "asymmetry": 0.16, "isotope": "45Sc", "quadrupole_coupling_size_MHz": 3.85, "highest_NQR_line_MHz": 0.822}, "Co": {"Vzz_1e21_V_per_m2": -4.55, "asymmetry": 0.71, "isotope": "59Co", "quadrupole_coupling_size_MHz": 46.2, "highest_NQR_line_MHz": 9.38}, "As1": {"Vzz_1e21_V_per_m2": 3.95, "asymmetry": 0.93, "Vzz_axis": "at 83° to its shortest bond (to Co)", "isotope": "75As", "quadrupole_coupling_size_MHz": 29.7, "highest_NQR_line_MHz": 16.8}, "As2": {"Vzz_1e21_V_per_m2": -2.78, "asymmetry": 0.56, "Vzz_axis": "at 61° to its shortest bond (to Co)", "isotope": "75As", "quadrupole_coupling_size_MHz": 20.9, "highest_NQR_line_MHz": 11.0}}}, "structure": {"cell": {"a": 10.441, "b": 3.898, "c": 10.647}, "sites": [["Sc", "4c", 0.0576, 0.25, 0.126], ["Sc", "4c", 0.2213, 0.25, 0.8014], ["Sc", "4c", 0.3829, 0.25, 0.0547], ["Co", "4c", 0.1328, 0.25, 0.3576], ["As", "4c", 0.3106, 0.25, 0.4966], ["As", "4c", 0.4862, 0.25, 0.8099]], "relaxed_in": "r²SCAN", "starting_structure": "a calculated one from the Alexandria database"}, "ground_state": {"method": "r²SCAN", "program": "dft", "energy_above_hull_meV_per_atom": 69, "magnetic_order": "none"}, "notes_on_the_results": {"notes": ["By Löwdin's projections, As1's p orbital along the axis of Vzz holds 1.40 electrons, and the two across it 1.38 each on average; As2's p orbital along the axis of Vzz holds 1.39 electrons, and the two across it 1.36 each on average. These counts move charge from anions to cations, so they compare only between sites with like neighbours, and to about 0.03 electron. In our tests an imbalance of under 0.2 electron followed the gradient poorly.", "At Sc1, Sc2, Sc3 and Co, a coarser mesh of k-points may change the gradient by up to a quarter, or by 0.04 × 10²¹ V/m² where it is small.", "Where the asymmetry is near 1, Vzz's sign and axis say little."]}, "run_times": {"this_property": ["r²SCAN single point with electric field gradients, 2 runs (24 atoms): 52 s (224 k-points) and 66 s (450 k-points) on 16 vCPUs (Intel Xeon).", "r²SCAN single point (24 atoms, 224 k-points): 52 s on 16 vCPUs (Intel Xeon).", "Together these used 45 vCPU-minutes."]}}